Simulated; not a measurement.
{"material": "amorphous SiO₂/largely crystalline HfO₂ with an oxide layer of 50% Nb and 50% Tm", "family": "dipole layers between amorphous silica and largely crystalline hafnia", "design": {"dopant": "Tm", "codopant": "Nb", "share": 50}, "added_cations_1e14_per_cm2": {"Nb": 3.63, "Tm": 3.63}, "method": "Learned potentials made this structure. NEP89 quenched the two films, and PET-MAD relaxed them, and then, with every mass set to 25 u, melted the middle of the stack at 5000 K, held it at 3200 K for 4.5 ps, cooled it to 1400 K in 9 ps and then to 100 K, and relaxed it. r²SCAN in our DFT code at 500 eV (PAW, Γ point, dipole correction) then relaxed it for up to 12 steps, towards 0.12 eV/Å. Atoms tagged 0 stayed where the potentials put them, and those tagged 2 moved as one body. The undoped stacks' and crystalline oxides' values were calculated beforehand in our DFT code, with the same PAW files. A threshold shift is the vacuum step of a blank, which is the same stack with a layer of HfO₂, less this stack's. The learned potential is poor for open 4f shells, so it melted Lu in place of Tm, and only the DFT relaxation tells the two apart. There Tm is trivalent, with its 4f electrons held in the core, so their levels are left out of the gap.", "check_against_measurements": "This method missed its check: for six elements, differences between mean shifts were 0.32 V off, where 0.25 was allowed and predicting no change gives 0.44. That supports a large change's direction, and not its size. The other quantities are unchecked. No measured shift was compared for Nb. No measured shift was compared for Tm.", "limits": "There is no silicon channel, gate metal or fixed charge, and the layer was put at the interface by hand. The potentials have no explicit long-range electrostatics. PET-MAD's energies favour large dipoles more than r²SCAN's do, so it probably exaggerates differences between layers. The slab's free faces can set its gap. The melt's height is fixed by an assumed volume for each oxide, which the added thickness mostly repeats.", "note": "This is one small glass. Its step scatters from glass to glass by 0.6 to 1.2 V, depending on the layer, so only the mean of many is a prediction. A state's shares are as our DFT code divides it among the atoms, and another division would give other shares.", "caution": "Some of these results are doubtful; see the notes after them.", "zero_of_the_shifts": "The blank only adds HfO₂ to HfO₂, which should shift nothing, yet its vacuum step lies 0.26 ± 0.05 V from that of the stack with no layer, for an unknown cause. So the zero of these shifts is unsure by about that much, and those from the blank were mostly more negative than the measured ones. This layer's mean shift is negative from the blank and positive from the stack with no layer, so the calculation doesn't show which way it moves a threshold.", "threshold_shift_of_all_cells_V": {"mean": -0.153, "standard_error": 0.073, "cells": 128, "mean_from_the_stack_with_no_layer": 0.112}, "r2SCAN": {"vacuum_step_hafnia_less_silica_eV": -2.056, "slab_gap_eV": 3.301, "highest_filled_state_shares": {"O": 0.95, "Si": 0.03, "Hf": 0.0, "Tm": 0.01, "Nb": 0.01}, "lowest_empty_state_shares": {"O": 0.34, "Si": 0.01, "Hf": 0.02, "Tm": 0.01, "Nb": 0.62}, "threshold_shift_V": 1.14, "largest_force_left_eV_per_angstrom": 0.938, "dopants": {"Nb": {"effective_coordination_number": 4.67, "oxygen_bond_angstrom": 1.924, "share_of_its_oxygens_on_Si": 0.47, "share_of_its_oxygens_on_Hf": 0.42}, "Tm": {"effective_coordination_number": 4.9, "oxygen_bond_angstrom": 2.186, "share_of_its_oxygens_on_Si": 0.21, "share_of_its_oxygens_on_Hf": 0.68}}, "Si_O_Si_bridges": 41, "oxygens_on_one_Si": 14, "O_O_bonds": 0}, "structure_from_the_learned_potentials": {"cell_angstrom": [10.5, 10.5, 30.0], "elements": "O O O O O O O O O O Si O O Si O Si O Si Si Si O O Si O Si Si O O O O O O O O O Si Si Si Si O O O O Si Si Si Si O O O O O O Si O Si Si Si O Si Si O O O Si O O O O O O O O O Hf O O Hf O O O O Hf Hf O Hf Hf O O O O O O O Hf Hf Hf O O O Hf O O O O Hf O O O O O Hf Hf O O O O Hf O O O Hf Hf O O Hf Hf O O O Hf O Hf O O Hf Hf O Hf O Hf O O O Tm Tm Tm Tm O Nb O Nb O O O O O O O Nb O O O O O Nb O O", "tags": "111111010110011001101100110001111110100000001100101011010100010101000000212212122222111121121111122112211112221212222211212122112222211111212211111111111111111111111111", "positions_angstrom": [[1.854, 4.83, 11.896], [2.354, 7.47, 12.224], [0.684, 10.082, 13.363], [1.38, 0.512, 10.211], [9.869, 4.936, 11.249], [10.427, 4.232, 13.662], [4.453, 9.65, 7.039], [9.375, 8.339, 13.185], [8.537, 1.467, 6.591], [8.489, 7.087, 10.95], [2.945, 5.982, 11.879], [7.376, 3.233, 5.278], [0.946, 4.693, 7.28], [3.783, 2.443, 12.968], [5.705, 10.482, 10.8], [6.876, 3.673, 9.201], [5.668, 2.308, 6.803], [4.889, 0.937, 15.196], [1.701, 2.068, 10.602], [7.638, 4.477, 6.319], [7.493, 4.725, 10.242], [6.957, 2.116, 9.714], [7.037, 1.801, 6.063], [3.736, 7.984, 9.098], [10.064, 3.762, 15.156], [10.465, 10.311, 9.791], [4.227, 7.091, 6.692], [0.634, 2.072, 6.871], [2.06, 8.692, 7.173], [9.571, 10.079, 11.109], [5.088, 3.376, 12.935], [3.808, 5.838, 10.507], [4.782, 10.153, 16.177], [0.532, 2.617, 11.603], [7.369, 6.379, 13.271], [10.15, 5.696, 7.303], [8.052, 7.562, 12.461], [1.544, 3.213, 7.609], [5.978, 0.838, 9.45], [6.539, 0.26, 5.686], [0.088, 8.867, 9.005], [5.784, 6.479, 8.668], [7.687, 3.846, 7.817], [4.573, 2.698, 7.929], [5.737, 9.142, 11.699], [4.736, 6.952, 9.799], [0.469, 8.68, 7.423], [9.09, 5.178, 6.178], [5.578, 7.76, 10.882], [5.279, 3.87, 8.843], [7.184, 8.95, 12.371], [10.352, 9.984, 6.647], [3.084, 2.161, 11.483], [9.76, 9.953, 12.701], [9.738, 0.863, 8.778], [0.418, 4.139, 12.142], [5.798, 6.813, 7.061], [8.842, 5.658, 10.272], [4.536, 1.378, 8.884], [9.944, 0.983, 7.177], [3.575, 8.362, 7.509], [2.669, 9.031, 14.998], [6.461, 5.6, 6.232], [4.606, 9.075, 12.854], [6.073, 9.755, 6.902], [4.083, 1.021, 13.789], [9.519, 5.755, 8.796], [6.605, 8.215, 6.75], [3.15, 3.108, 7.268], [6.627, 10.364, 8.318], [1.504, 2.949, 9.196], [10.481, 7.232, 6.906], [4.726, 1.37, 22.905], [8.606, 3.028, 15.079], [1.224, 8.091, 24.295], [1.221, 9.345, 22.711], [8.4, 10.058, 18.952], [6.472, 5.507, 23.194], [8.314, 7.352, 19.133], [1.226, 6.62, 22.907], [6.472, 4.132, 24.664], [8.22, 9.347, 22.712], [9.973, 5.508, 23.194], [4.725, 2.84, 24.296], [6.434, 7.932, 20.735], [1.282, 4.148, 20.475], [10.016, 0.97, 19.303], [9.91, 4.771, 20.951], [8.223, 6.623, 22.904], [6.49, 5.33, 21.002], [6.395, 2.749, 20.862], [1.227, 4.094, 22.715], [2.818, 7.322, 17.41], [6.508, 10.404, 21.048], [3.127, 6.52, 19.266], [1.235, 9.136, 20.697], [2.915, 1.258, 19.266], [2.975, 1.692, 24.722], [2.973, 4.133, 24.673], [4.753, 7.906, 18.922], [8.036, 3.985, 20.547], [9.969, 1.694, 24.722], [2.975, 6.944, 24.722], [1.417, 5.484, 18.911], [6.525, 7.67, 17.217], [1.171, 6.154, 16.671], [3.995, 5.948, 13.125], [6.473, 9.384, 24.67], [8.224, 1.375, 22.896], [4.724, 6.622, 22.903], [2.956, 0.026, 21.079], [9.971, 0.257, 23.195], [4.764, 3.911, 20.553], [6.472, 6.941, 24.721], [9.973, 6.943, 24.72], [4.73, 9.346, 22.71], [4.721, 4.095, 22.713], [2.973, 0.258, 23.194], [10.138, 8.041, 20.789], [10.118, 4.978, 16.184], [1.222, 1.37, 22.911], [4.752, 9.224, 20.591], [4.725, 8.091, 24.294], [9.993, 0.127, 21.061], [2.974, 9.384, 24.663], [8.223, 2.841, 24.291], [4.602, 8.289, 16.789], [8.928, 10.382, 16.216], [8.224, 4.099, 22.709], [6.478, 1.69, 24.719], [8.223, 8.092, 24.296], [9.972, 4.135, 24.666], [6.476, 0.255, 23.194], [3.01, 5.293, 21.041], [5.955, 4.662, 15.953], [6.448, 6.631, 19.134], [8.3, 8.828, 20.635], [7.104, 2.047, 17.171], [1.223, 2.843, 24.299], [2.507, 1.6, 17.359], [2.974, 5.505, 23.199], [9.968, 9.385, 24.667], [7.188, 4.58, 18.619], [4.71, 5.308, 18.987], [6.579, 1.207, 19.357], [0.59, 8.493, 14.75], [8.515, 8.507, 17.343], [5.773, 5.146, 13.897], [8.795, 0.556, 13.452], [3.474, 7.896, 13.816], [1.253, 10.325, 19.048], [8.216, 1.17, 15.114], [4.57, 2.346, 15.977], [2.53, 4.487, 16.614], [6.455, 0.905, 14.744], [2.694, 3.088, 14.031], [4.899, 2.7, 18.746], [4.634, 0.104, 19.129], [3.056, 2.817, 20.562], [2.482, 2.835, 15.932], [2.88, 7.997, 20.6], [8.57, 2.298, 19.58], [0.844, 2.446, 19.497], [10.374, 7.773, 16.655], [4.765, 7.25, 15.107], [6.048, 3.528, 17.357], [1.697, 6.701, 14.851], [0.572, 2.583, 15.681]]}, "structure_after_r2SCAN": {"cell_angstrom": [10.5, 10.5, 30.0], "elements": "O O O O O O O O O O Si O O Si O Si O Si Si Si O O Si O Si Si O O O O O O O O O Si Si Si Si O O O O Si Si Si Si O O O O O O Si O Si Si Si O Si Si O O O Si O O O O O O O O O Hf O O Hf O O O O Hf Hf O Hf Hf O O O O O O O Hf Hf Hf O O O Hf O O O O Hf O O O O O Hf Hf O O O O Hf O O O Hf Hf O O Hf Hf O O O Hf O Hf O O Hf Hf O Hf O Hf O O O Tm Tm Tm Tm O Nb O Nb O O O O O O O Nb O O O O O Nb O O", "tags": "111111010110011001101100110001111110100000001100101011010100010101000000212212122222111121121111122112211112221212222211212122112222211111212211111111111111111111111111", "positions_angstrom": [[1.739, 4.911, 11.376], [2.158, 7.563, 11.881], [1.022, 9.733, 13.539], [1.492, 0.494, 10.104], [9.648, 4.672, 11.196], [10.815, 4.442, 13.517], [4.453, 9.65, 7.039], [9.419, 8.241, 13.147], [8.537, 1.467, 6.591], [8.55, 7.09, 10.934], [2.777, 6.09, 11.626], [7.376, 3.233, 5.278], [0.946, 4.693, 7.28], [3.993, 2.497, 12.706], [5.714, 10.5, 10.803], [6.876, 3.673, 9.201], [5.668, 2.308, 6.803], [5.283, 1.034, 14.883], [1.784, 2.041, 10.533], [7.638, 4.477, 6.319], [7.367, 4.831, 10.19], [6.966, 2.118, 9.719], [7.037, 1.801, 6.063], [3.736, 7.984, 9.098], [10.23, 3.879, 14.898], [10.536, 10.32, 9.786], [4.227, 7.091, 6.692], [0.634, 2.072, 6.871], [2.06, 8.692, 7.173], [9.887, 10.048, 11.247], [5.112, 3.637, 12.692], [3.885, 5.845, 10.472], [5.383, 10.28, 15.919], [0.658, 2.541, 11.622], [7.315, 6.447, 13.198], [10.15, 5.696, 7.303], [8.067, 7.615, 12.426], [1.544, 3.213, 7.609], [5.978, 0.838, 9.45], [6.539, 0.26, 5.686], [0.088, 8.867, 9.005], [5.784, 6.479, 8.668], [7.687, 3.846, 7.817], [4.573, 2.698, 7.929], [5.684, 9.157, 11.706], [4.77, 6.984, 9.79], [0.469, 8.68, 7.423], [9.09, 5.178, 6.178], [5.639, 7.775, 10.858], [5.279, 3.87, 8.843], [7.13, 8.974, 12.41], [10.352, 9.984, 6.647], [3.225, 2.17, 11.292], [10.104, 9.654, 12.802], [9.738, 0.863, 8.778], [0.449, 4.121, 11.932], [5.798, 6.813, 7.061], [8.788, 5.643, 10.25], [4.536, 1.378, 8.884], [9.944, 0.983, 7.177], [3.575, 8.362, 7.509], [3.049, 9.42, 15.168], [6.461, 5.6, 6.232], [4.396, 9.037, 12.686], [6.073, 9.755, 6.902], [4.502, 1.099, 13.459], [9.519, 5.755, 8.796], [6.605, 8.215, 6.75], [3.15, 3.108, 7.268], [6.627, 10.364, 8.318], [1.504, 2.949, 9.196], [10.481, 7.232, 6.906], [4.582, 1.444, 22.472], [8.782, 3.146, 14.605], [1.08, 8.165, 23.862], [1.077, 9.419, 22.279], [8.107, 10.116, 18.586], [6.328, 5.58, 22.762], [8.185, 7.478, 18.704], [1.082, 6.693, 22.474], [6.328, 4.206, 24.232], [8.076, 9.421, 22.279], [9.829, 5.582, 22.762], [4.581, 2.913, 23.864], [6.279, 8.012, 20.325], [1.161, 4.165, 20.011], [9.805, 0.976, 18.672], [9.815, 4.798, 20.512], [8.079, 6.696, 22.472], [6.375, 5.396, 20.59], [6.283, 2.819, 20.474], [1.082, 4.167, 22.282], [2.575, 7.565, 17.166], [6.344, 10.488, 20.658], [3.011, 6.64, 18.921], [1.018, 9.178, 20.262], [2.634, 1.256, 18.869], [2.831, 1.766, 24.29], [2.829, 4.206, 24.24], [4.614, 8.042, 18.525], [7.936, 4.045, 20.128], [9.824, 1.767, 24.289], [2.831, 7.017, 24.29], [1.327, 5.526, 18.488], [6.399, 7.672, 16.823], [1.025, 6.321, 16.412], [3.572, 6.07, 13.032], [6.329, 9.457, 24.237], [8.08, 1.449, 22.463], [4.579, 6.695, 22.47], [2.734, 0.107, 20.646], [9.827, 0.331, 22.763], [4.691, 4.015, 20.119], [6.328, 7.014, 24.289], [9.829, 7.017, 24.288], [4.585, 9.42, 22.277], [4.576, 4.168, 22.281], [2.829, 0.331, 22.762], [9.967, 8.054, 20.447], [10.095, 5.033, 15.986], [1.078, 1.444, 22.479], [4.606, 9.322, 20.175], [4.581, 8.165, 23.862], [9.867, 0.15, 20.531], [2.83, 9.458, 24.231], [8.079, 2.915, 23.858], [4.483, 8.502, 16.397], [9.538, 10.799, 16.475], [8.079, 4.173, 22.276], [6.334, 1.764, 24.286], [8.078, 8.165, 23.863], [9.828, 4.208, 24.233], [6.332, 0.328, 22.761], [2.841, 5.338, 20.63], [5.921, 4.871, 15.686], [6.32, 6.733, 18.697], [8.138, 8.891, 20.235], [7.4, 2.095, 16.753], [1.079, 2.916, 23.866], [2.608, 1.511, 16.884], [2.83, 5.578, 22.766], [9.824, 9.458, 24.234], [7.213, 4.704, 18.226], [4.593, 5.468, 18.65], [6.458, 1.27, 18.959], [1.027, 9.446, 15.655], [8.298, 8.629, 16.956], [5.542, 5.496, 13.704], [9.306, 0.315, 13.707], [3.018, 8.021, 13.618], [1.082, 10.289, 18.508], [8.564, 1.348, 15.079], [4.806, 2.424, 15.648], [2.509, 4.65, 16.148], [6.875, 1.101, 14.436], [2.809, 2.992, 13.765], [5.07, 2.947, 18.252], [4.462, 0.263, 18.766], [2.978, 2.896, 19.987], [2.614, 2.93, 15.62], [2.738, 8.091, 20.259], [8.481, 2.333, 19.212], [0.731, 2.421, 18.993], [10.252, 7.897, 16.679], [4.484, 7.334, 14.804], [6.24, 3.585, 16.912], [1.552, 7.363, 14.761], [0.66, 2.644, 15.455]]}, "notes_on_the_results": {"known_limit": "Where our DFT code holds a lanthanide's 4f shell in the core, it uses pslibrary's PAW files with an added f projector. That projector was set by agreement with VASP, so a repeat in VASP isn't wholly independent. "}, "run_times": ["melt and quench of 2 cells with the learned potential PET-MAD, 64 runs (168 atoms): 2,195 to 6,364 s each on 4 vCPUs (AMD EPYC, Intel Xeon).", "r²SCAN relaxation in our DFT code, 128 runs (168 atoms): 156 to 834 s each on 16 vCPUs (AMD EPYC, Intel Xeon).", "HSE06 single point in our DFT code, 4 runs (168 atoms): 662 to 961 s each on 16 vCPUs (AMD EPYC)."]}